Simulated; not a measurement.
{"formula": "Na2CdGe2Se6", "space_group": "Cc", "property": "relaxed structure and ground state", "method": {"name": "vdW-DF-cx", "program": "VASP 6.6.1", "in_general": "The crystal is relaxed with density functional theory in VASP, a plane-wave PAW code, using vdW-DF-cx, a nonlocal van der Waals functional, with spin. DFT starts from a learned potential's guess (PET-MAD or PET-OMat) where that lies near the starting structure, and from the starting structure too where the guess goes far. A few collinear magnetic orders are tried wherever a moment survives, and the relaxation keeps the starting symmetry unless such an order lowers it. All this is at 0 K, for perfectly ordered crystals, without zero-point energy, spin–orbit coupling or a Hubbard U. VASP gives the energies, forces and stresses, and our own optimiser moves the atoms and the cell, with the stress corrected for the finite cutoff."}, "values": {"volume_Å3_per_atom": 27.34, "density_g_per_cm3": 4.29, "formation_energy_eV_per_atom": -0.57, "band_gap_eV": 1.38, "least_direct_gap_eV": 1.38, "magnetic_order": "none"}, "structure": {"cell": {"a": 7.578, "b": 13.266, "c": 12.106, "beta": 98.67}, "sites": [["Na", "4a", 0, 0.0031, 0], ["Na", "4a", 0.107, 0.3, 0.6323], ["Cd", "4a", 0.1674, 0.2503, 0.2931], ["Ge", "4a", 0.0505, 0.3598, 0.0124], ["Ge", "4a", 0.3615, 0.0233, 0.7642], ["Se", "4a", 0.0889, 0.0578, 0.272], ["Se", "4a", 0.1327, 0.4332, 0.845], ["Se", "4a", 0.3162, 0.3473, 0.1386], ["Se", "4a", 0.3438, 0.1891, 0.8233], ["Se", "4a", 0.3771, 0.287, 0.4845], ["Se", "4a", 0.3902, 0.0038, 0.0699]], "relaxed_in": "vdW-DF-cx", "starting_structure": "a measured one from the Crystallography Open Database", "before_relaxation": {"space_group": "Cc", "cell": {"a": 7.589, "b": 13.182, "c": 12.069, "beta": 98.83}, "sites": [["Na", "4a", 0, 0.0066, 0], ["Na", "4a", 0.1046, 0.2986, 0.6273], ["Cd", "4a", 0.1699, 0.2499, 0.2908], ["Ge", "4a", 0.0473, 0.3611, 0.0121], ["Ge", "4a", 0.3636, 0.0231, 0.764], ["Se", "4a", 0.0953, 0.0565, 0.2735], ["Se", "4a", 0.1267, 0.4323, 0.845], ["Se", "4a", 0.3107, 0.345, 0.1345], ["Se", "4a", 0.35, 0.1882, 0.82], ["Se", "4a", 0.3757, 0.2842, 0.4832], ["Se", "4a", 0.3901, 0.0022, 0.0713]]}}, "measured": ["Measured at an unlisted temperature: a = 7.589 Å, b = 13.182 Å, c = 12.069 Å and β = 98.83° (Li et al., Dalton Transactions, 2017; COD 7041836). The relaxed volume is 0.8% larger. In the measured cell, the relaxed fractional coordinates put every atom within 0.06 Å of its measured place."], "notes_on_the_results": {"notes": ["Relaxed Na₂CdGe₂Se₆: space group Cc, 22 atoms in the primitive cell, 27.34 Å³ per atom, 4.29 g/cm³", "Neighbours: Na1 has 6 Se at 2.93 to 3.34 Å. Na2 has 5 Se at 2.92 to 3.11 Å. Cd has 4 Se (1 at 2.63, 1 at 2.65 and 2 at 2.66 Å) [CdSe₄ tetrahedron, angles 96 to 121°]. Ge1 and Ge2 have 4 Se at 2.32 to 2.45 Å [GeSe₄ tetrahedron, angles 97 to 117°]. Se1 and Se3 have 1 Ge at 2.34 Å, 1 Cd at 2.63 to 2.66 Å and 2 Na at 2.95 to 3.34 Å. Se2 and Se6 have 2 Ge at 2.41 to 2.45 Å (103 to 107° apart) and 2 Na at 2.95 to 3.25 Å. Se4 has 1 Ge at 2.32 Å, 1 Cd at 2.66 Å (Ge–Se–Cd 98°) and 1 Na at 3.08 Å. Se5 has 1 Ge at 2.35 Å, 1 Cd at 2.65 Å and 2 Na at 2.92 and 2.93 Å. The shortest Cd–Ge distance is 3.68 Å, Ge–Ge 3.81 Å and Na–Ge 3.90 Å.", "Formation energy: −0.570 eV per atom, from bcc Na (space group Im-3m), hcp Cd (space group P6_3/mmc), Ge (space group Fd-3m) and trigonal Se (space group P3_121).", "Magnetism: no moments survive from a start with parallel spins.", "Band gap (vdW-DF-cx): 1.38 eV, direct, at Γ."]}, "run_times": {"this_calculation": ["The learned potential PET-MAD, first guess at the structure, which DFT may not use (22 atoms): 14 s on 4 vCPUs (AMD EPYC).", "VASP, vdW-DF-cx single point, 2 runs (22 atoms): 1.7 min (12 k-points, spin-polarised, light settings) and 2.6 min (40 k-points) on 32 vCPUs (AMD EPYC).", "The learned potential PET-OMat, finite-difference Hessian to precondition DFT's relaxation (22 atoms): 12 s on 4 vCPUs (AMD EPYC).", "VASP, vdW-DF-cx relaxation (22 atoms, 12 k-points, 3 steps): 4.3 min on 32 vCPUs (AMD EPYC).", "VASP, vdW-DF-cx single point with band energies (22 atoms, 18 k-points, bands at 50 k-points): 5.9 min on 32 vCPUs (AMD EPYC).", "Together these used 7.8 vCPU-hours."]}}